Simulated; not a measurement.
{"formula": "K3Bi2InS6", "space_group": "C2/m", "property": "orbital make-up of the electronic states", "method": {"name": "r²SCAN+rVV10, with Löwdin's projections of the states", "program": "our DFT code", "known_error": "In our tests on 61 crystals, our DFT code and VASP agreed within 0.05 eV on a centre and 1 point on a share nine times in ten, but another choice of orbitals often changes a share by 10 to 60% of itself, and typically moves a centre by 0.1 eV, or by 0.3 for an early metal's d and 0.7 for a metal's p."}, "notes": ["Our DFT code projects the states on free atoms' orbitals, made orthogonal by Löwdin's method, and our own script averages over energy, so counts and shares are approximate.", "A shell's centre is the mean energy of the middle 80% of its filled states, over all its element's atoms, and its marks are the means around their 10% and 90% points. Its count includes its share of the bonds, so a formally empty shell has one too.", "Energies are from the valence-band top, and states are counted down to −17 eV. A shell may have gaps between its marks, so its centre is a mean and needn't be a level. Weight in a distant band can pull a mark far out, and the centre too.", "The shares of the highest filled and the lowest empty state are means over any states that are degenerate with them. Those within 0.3 eV can differ, since a flatter band nearby can outweigh that state.", "The rest of the states lies in shells that aren't named, such as most elements' outer s, or in no orbital, as between the atoms. Most metals' empty p shells aren't projected on, so their neighbours' counts and shares take in part of that weight.", "These states are calculated without spin–orbit coupling, which would split Bi 6p and In 5p.", "The remaining notes are on the crystal's structure and ground state.", "Without spin–orbit coupling, the gap in r²SCAN+rVV10 of a compound of Pb, Bi or Po can be far wider than the real one, as it is in PbTe and Bi₂Te₃.", "With spin–orbit coupling a gap in r²SCAN+rVV10 is usually too narrow, so it needn't be nearer the real one than the gap without."], "values": {"filled_shells": {"K 3p": {"electrons_per_atom": 6.0, "centre_eV": -13.17, "lower_mark_eV": -13.4, "upper_mark_eV": -12.8}, "Bi 6s": {"electrons_per_atom": 2.0, "centre_eV": -9.44, "lower_mark_eV": -13.0, "upper_mark_eV": -2.1}, "Bi 6p": {"electrons_per_atom": 2.1, "centre_eV": null, "lower_mark_eV": null, "upper_mark_eV": -2.0}, "In 5s": {"electrons_per_atom": 0.9, "centre_eV": -5.67, "lower_mark_eV": -12.3, "upper_mark_eV": -4.7}, "In 5p": {"electrons_per_atom": 1.6, "centre_eV": null, "lower_mark_eV": null, "upper_mark_eV": -1.8}, "S 3p": {"electrons_per_atom": 4.9, "centre_eV": -1.8, "lower_mark_eV": -4.1, "upper_mark_eV": -0.5}}, "shares_within_0.3_eV_of_the_valence_band_top_percent": {"S 3p": 84, "Bi 6s": 13, "the rest": 3}, "shares_within_0.3_eV_of_the_conduction_band_bottom_percent": {"Bi 6p": 49, "S 3p": 14, "In 5p": 9, "In 5s": 6, "the rest": 22}, "shares_of_the_highest_filled_state_percent": {"S 3p": 84, "Bi 6s": 13, "the rest": 2}, "shares_of_the_lowest_empty_state_percent": {"Bi 6p": 57, "In 5p": 11, "S 3p": 6, "the rest": 26}}, "structure": {"cell": {"a": 7.001, "b": 12.124, "c": 7.665, "beta": 107.79}, "sites": [["K", "2a", 0, 0, 0], ["K", "4g", 0, 0.3285, 0], ["Bi", "4h", 0, 0.166, 0.5], ["In", "2d", 0, 0.5, 0.5], ["S", "4i", 0.2537, 0, 0.7084], ["S", "8j", 0.227, 0.3419, 0.7069]], "relaxed_in": "r²SCAN+rVV10", "starting_structure": "a calculated one from the Alexandria database"}, "ground_state": {"method": "r²SCAN+rVV10", "program": "our DFT code", "energy_above_hull_meV_per_atom": 12, "magnetic_order": "none"}, "notes_on_the_results": {"notes": ["Part of Bi 6p lies far down, among the s bands, which pull its lower mark down to −11.4 eV, and can pull its centre too, which comes out at −3.88 eV, so neither is given as a value.", "Part of In 5p lies far down, among the s bands, which pull its lower mark down to −12.9 eV, and can pull its centre too, which comes out at −6.05 eV, so neither is given as a value.", "The highest energy at which K 3p holds most of the states is −12.77 eV, with no empty range between that and the next filled states."]}, "run_times": {"this_property": ["Our DFT code, r²SCAN+rVV10 single point with density of states (12 atoms, 100 k-points, 800-point k-mesh for the density of states): 85 s on 16 vCPUs (Intel Xeon)."]}}